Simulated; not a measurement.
{"formula": "OsBr2F2", "space_group": "Cmmm", "property": "refractive index and optical absorption", "method": {"name": "r²SCAN+rVV10 by independent particles, moved to HSE06's gap, without excitons, local fields, phonons or spin–orbit coupling", "program": "dft", "known_error": "We have no test on magnets, and in our tests on 54 other crystals with direct gaps over 1.2 eV, it missed the refractive index measured below the gap by 3% on average."}, "notes": ["In a magnet one shift for all transitions is crude, and those within an ion's own shell, which colour many such crystals, are missing. Local fields would lower the index and the absorption most for light polarised perpendicular to its chains. If p, d or f levels of Os form a band edge, spin–orbit coupling mixes them, which can brighten a weak or forbidden transition, though not one that parity forbids, and can shrink the spread between polarisations.", "Spin–orbit coupling, which is left out, may change the gap and this spectrum.", "The onsets share the error of HSE06's gap. In our one test on a magnet of a 4d or 5d metal HSE06's gap was about 2 eV wider than the measured one, and in 44 magnetic insulators of 3d metals it missed by 0.7 eV on average.", "The remaining notes are on the crystal's structure and ground state.", "Without a U, the gap in r²SCAN+rVV10 of a compound with moments on an open d shell can be several times too narrow.", "The magnetic orders were compared without spin–orbit coupling, which is strong on Os, and can change which is lowest.", "r²SCAN+rVV10 can choose the wrong magnetic order, or give one to a crystal that really has none."], "caution": "The crystal's structure or ground state is in some doubt; see the notes after the results.", "values": {"refractive_index_at_long_wavelengths": 2.23, "electronic_permittivity": 4.96, "refractive_index_at_589_nm": 2.39, "refractive_index_at_589_nm_by_polarisation": {"along a": 2.06, "along b": 2.36, "along c": 2.7}, "birefringence_at_long_wavelengths": 0.523, "birefringence_at_589_nm": 0.642, "abbe_number": null, "onset_of_direct_absorption_at_1_per_μm_eV": 2.5, "onset_above_band_gap_eV": 0.05, "onset_of_direct_absorption_at_10_per_μm_eV": 2.89, "direct_absorption_at_589_nm_per_μm": 0, "efficiency_of_an_ideal_solar_cell_0.5_μm_thick_by_direct_absorption_percent": 11.8}, "structure": {"cell": {"a": 7.464, "b": 7.078, "c": 3.713}, "sites": [["Os", "2a", 0, 0, 0], ["Br", "4j", 0, 0.2361, 0.5], ["F", "4g", 0.2537, 0, 0]], "relaxed_in": "r²SCAN+rVV10", "starting_structure": "a calculated one, made by putting other elements into a structure from the Materials Project or the Crystallography Open Database and relaxing it with the learned potential PET-OMat"}, "ground_state": {"method": "r²SCAN+rVV10", "program": "dft", "energy_above_hull_meV_per_atom": 0, "magnetic_order": "antiferromagnetic"}, "notes_on_the_results": {"notes": ["Every transition is moved up by 1.16 eV, which makes the least direct gap 2.46 eV, as in HSE06. That is also its band gap.", "The transition across r²SCAN+rVV10's least direct gap is weak: its Kane energy 2|p|²/m is 0.17 eV, as a mean over polarisations (0.00 along a, 0.51 along b and 0.00 along c). The first transition at that point whose mean Kane energy is 1 eV or more lies 2.81 eV higher.", "Some polarisation reaches 1 per μm at 2.46 eV, and at 2.76 eV all of them do, a spread of 0.30 eV. By axis, it is first reached at 2.76 eV along a, 2.46 eV along b and 2.73 eV along c.", "Up to 9 eV, the mean ε₂, smoothed by 0.1 eV, has 6 peaks, of which the lowest in energy and the most prominent are 4.6 at 3.1 eV, 7.6 at 5.3 eV, 7.4 at 5.9 eV and 6.2 at 6.7 eV.", "The mean index rises by 0.2337 from 656 to 486 nm, for an Abbe number of 6.0, which doesn't count, since the crystal absorbs at or near those wavelengths.", "Sunlight (AM1.5G) offers 6.8 mA/cm² above the band gap of 2.46 eV, of which a film 500 nm thick on a mirror, with no reflection at its front, absorbs 6.0. With only the radiative loss of a perfect absorber with that gap, a film's efficiency would be 11.8%.", "The remaining notes are on the crystal's structure and ground state.", "By the formula's charges, its Os has four 5d electrons, and in an octahedron spin–orbit coupling usually leaves such an ion with no moment (J = 0). So the real crystal may well have no moments on Os, and no order of them. In our tests K₂OsBr₆ and Ba₂YIrO₆ kept their moments even with the coupling, though both are really non-magnetic (Warzanowski et al., doi:10.1103/PhysRevB.108.125120, 2023; and Hammerath et al., arXiv:1707.06027, 2017)."]}, "run_times": {"this_property": ["HSE06 single point (10 atoms, 32 k-points, spin-polarised): 11 s on 16 vCPUs (AMD EPYC).", "r²SCAN+rVV10 single point with independent-particle optics (10 atoms, 192 k-points, 48-point k-mesh for the optics, 93 bands, k·p interpolation between the k-points, spin-polarised): 34 s on 16 vCPUs (Intel Xeon).", "r²SCAN+rVV10 single point with independent-particle optics (10 atoms, 192 k-points, 1 k-point for the optics, 25 empty bands, spin-polarised): 13 s on 16 vCPUs (Intel Xeon).", "Together these used 15 vCPU-minutes."]}}